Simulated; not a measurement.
{"formula": "La3Pd3Zn", "space_group": "Cmcm", "property": "relaxed structure and formation energy", "method": {"name": "r²SCAN", "program": "dft", "known_error": "On alloys and other crystals with few anions or none in our tests, it missed measured formation enthalpies by 0.05 eV per atom and volumes by 1.5% on average. Its competing phases and elements may have used any of our builds. Put on one zero, their energies agreed within 0.13 meV per atom in nine of ten, but about one magnetic run in fifty ended in another state."}, "notes": ["A learned potential took the relaxation's first steps, and DFT finished it. No distortion of lower symmetry was looked for, except any that an order of spins or orbitals brings, so the crystal may be unstable against one.", "The hull is built from a list of measured and predicted phases of these elements, in the same method. Most of those were relaxed by a learned potential and then loosely by DFT, which in a few left the potential's cell as it was.", "In our tests the cohesive energies of 22 transition metals missed by 0.4 eV per atom on average, and a compound carries its elements' errors in proportion.", "The states at the Fermi level are averaged over about 0.1 eV.", "A label such as La1 counts that element's sites, in the structure's order.", "The formation energy is relative to double hcp La, fcc Pd (ferromagnetic in r²SCAN, unlike the real metal; the moments lower that metal by about 10 meV per Pd atom) and hcp Zn.", "Our list of phases has no other structure of this formula, so none was compared."], "structure": {"cell": {"a": 4.383, "b": 10.7, "c": 14.214}, "sites": [["La", "4c", 0, 0.0219, 0.25], ["La", "8f", 0, 0.2951, 0.1027], ["Pd", "4c", 0, 0.741, 0.25], ["Pd", "8f", 0, 0.4222, 0.5883], ["Zn", "4a", 0, 0, 0]], "relaxed_in": "r²SCAN", "before_relaxation": {"source": "a calculated one from the Alexandria database", "space_group": "Cmcm", "cell": {"a": 4.38, "b": 10.76, "c": 14.312}, "sites": [["La", "4c", 0, 0.0228, 0.25], ["La", "8f", 0, 0.2971, 0.1025], ["Pd", "4c", 0, 0.7432, 0.25], ["Pd", "8f", 0, 0.4195, 0.5898], ["Zn", "4a", 0, 0, 0]]}}, "values": {"formation_energy_eV_per_atom": -0.749, "energy_above_hull_meV_per_atom": 43, "cohesive_energy_eV_per_atom": 4.4, "band_gap_eV": 0.0, "states_at_fermi_level_per_eV_per_atom": 0.73, "unenhanced_sommerfeld_coefficient_mJ_per_K2_per_mol_of_atoms": 1.72, "density_g_per_cm3": 7.98, "volume_Å3_per_atom": 23.81, "magnetic_order": "none", "dimensions_of_bonding": 3, "is_polar": false, "nearest_neighbours_Å": {"Pd–Zn": 2.66, "Pd–Pd": 2.89, "La–Pd": 3.01}, "neighbours": {"La1": "7 Pd (1 at 3.01, 2 at 3.21 and 4 at 3.23 Å), 2 Zn at 3.56 Å and 6 La (2 at 3.60 and 4 at 3.88 Å)", "La2": "6 Pd at 3.03 to 3.20 Å, 3 Zn (2 at 3.43 and 1 at 3.48 Å) and 5 La (1 at 3.60, 2 at 3.78 and 2 at 3.88 Å)", "Pd1": "2 Pd at 2.89 Å and 7 La (1 at 3.01, 4 at 3.09 and 2 at 3.21 Å)", "Pd2": "2 Zn at 2.66 Å, 2 Pd at 2.89 and 3.01 Å and 6 La at 3.03 to 3.23 Å", "Zn": "4 Pd at 2.66 Å and 8 La (4 at 3.43, 2 at 3.48 and 2 at 3.56 Å) [icosahedron]"}, "lowest_mixture_of_other_formulas": [{"formula": "LaPd", "space_group": "Cmcm", "share_of_atoms": 0.571, "formation_energy_eV_per_atom": -0.844, "structure_is_from": "the Materials Project"}, {"formula": "LaPdZn", "space_group": "Pnma", "share_of_atoms": 0.429, "formation_energy_eV_per_atom": -0.723, "structure_is_from": "the Materials Project"}], "energy_above_that_mixture_meV_per_atom": 43}, "notes_on_the_results": {"notes": ["The relaxed crystal is itself among the listed phases, one built by analogy with a form of La₃Ni₃Zn.", "No lower state came from starting with parallel or opposed spins."]}, "run_times": {"relaxation_and_ground_state": ["The learned potential PET-MAD, first guess at the structure, which DFT may not use (14 atoms): 12 s on 4 vCPUs (AMD EPYC).", "r²SCAN single point, 2 runs (14 atoms): 14 s (120 k-points, light settings) and 34 s (40 k-points, spin-polarised) on 4 vCPUs (AMD EPYC).", "r²SCAN single point, 9 runs: from 17 s (14 atoms, 120 k-points, spin-polarised, light settings) to 65 s (28 atoms, 60 k-points, spin-polarised, light settings) on 16 vCPUs, summing to 4.8 min.", "r²SCAN relaxation (14 atoms, 120 k-points, 6 steps): 21 s on 16 vCPUs (Intel Xeon).", "r²SCAN single point with band energies (14 atoms, 180 k-points, bands at 150 k-points): 48 s on 16 vCPUs (Intel Xeon).", "Together these used 99 vCPU-minutes."]}}